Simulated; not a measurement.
{"formula": "Sc6Ge2PSe3", "space_group": "C2/m", "property": "plasma frequency and Fermi velocity", "method": {"name": "r²SCAN", "program": "The DFT code and BoltzTraP2 26.3.1", "known_error": "In our tests on 28 metals, its plasma frequencies missed the measured ones by 13% in the median and were mostly too high, most of all in the magnets Fe and FeSn, at 1.7 and 2.6 times the measured."}, "notes": ["BoltzTraP2 interpolated the bands from 262 irreducible k-points. The sums over the Fermi surface are at 300 K, without spin–orbit coupling. The plasma frequency is Drude's, unscreened. All electrons are taken to have one mean free path λ, which isn't calculated. Correlations that make electrons heavier are left out."], "values": {"plasma_frequency_eV": 3.14, "rms_fermi_velocity_1e5_m_per_s": 6.11, "resistivity_times_mean_free_path_1e-16_ohm_m2": 31.6, "lowest_plasma_frequency_eV": 2.74, "highest_plasma_frequency_eV": 3.44, "resistivity_times_mean_free_path_along_best_axis_1e-16_ohm_m2": 27.0, "resistivity_times_mean_free_path_along_worst_axis_1e-16_ohm_m2": 40.2}, "structure": {"cell": {"a": 16.903, "b": 3.851, "c": 7.768, "beta": 103.94}, "sites": [["Sc", "4i", 0.1616, 0, 0.0906], ["Sc", "4i", 0.1688, 0, 0.5755], ["Sc", "4i", 0.4959, 0, 0.7627], ["Ge", "4i", 0.3335, 0, 0.6675], ["P", "2a", 0, 0, 0], ["Se", "2c", 0, 0, 0.5], ["Se", "4i", 0.3341, 0, 0.1656]], "relaxed_in": "r²SCAN", "starting_structure": "a calculated one from the Alexandria database"}, "ground_state": {"method": "r²SCAN", "program": "dft", "energy_above_hull_meV_per_atom": 0, "magnetic_order": "none"}, "notes_on_the_results": {"notes": ["The plasma frequency is 3.44 eV along b, 3.19 at 11° from the normal to the ab plane and 2.74 at 11° from a, with a root mean square of 3.14. On their own k-mesh, these sums have 0.21 states per eV and atom at the Fermi level.", "The resistivity times λ is 27.0 × 10⁻¹⁶ Ω m² along b, 30.1 at 9° from the normal to the ab plane and 40.2 at 9° from a, with a harmonic mean of 31.6."]}, "run_times": {"this_property": ["r²SCAN single point with band energies, 3 runs (12 atoms, 200 k-points): from 13 s (bands at 86 k-points) to 21 s (bands at 320 k-points) on 16 vCPUs (AMD EPYC), summing to 50 s.", "BoltzTraP2, band interpolation and Boltzmann transport, 2 runs (12 atoms, 5 bands): 4 s (86 irreducible k-points) and 4 s (262 irreducible k-points) on 4 vCPUs (AMD EPYC).", "Together these used 14 vCPU-minutes."]}}